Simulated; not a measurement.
{"formula": "CsO2", "space_group": "I4/mmm", "property": "relaxed structure and ground state", "method": {"name": "PBE+D3", "program": "dft", "in_general": "The crystal is relaxed with density functional theory in a plane-wave PAW code, using PBE+D3, with spin. That is PBE, a GGA functional, with the D3(BJ) correction for dispersion forces. DFT starts from a learned potential's guess (PET-MAD or PET-OMat) where that lies near the starting structure, and from the starting structure too where the guess goes far. A few collinear magnetic orders are tried wherever a moment survives, and the relaxation keeps the starting symmetry unless such an order lowers it. All this is at 0 K, for perfectly ordered crystals, without zero-point energy, spin–orbit coupling or a Hubbard U.", "caveats": ["The ground state's runs didn't search the filling of the open d or f shell, so a state of lower energy, perhaps with a gap, may have been missed."]}, "values": {"volume_Å3_per_atom": 23.59, "density_g_per_cm3": 3.87, "formation_energy_eV_per_atom": -0.942, "band_gap_eV": 0.0, "magnetic_order": "ferromagnetic", "net_spin_moment_μB_per_formula_unit": 1.0, "largest_atomic_spin_moment_μB": 0.32}, "structure": {"cell": {"a": 4.405, "c": 7.293}, "sites": [["Cs", "2a", 0, 0, 0], ["O", "4e", 0, 0, 0.4082]], "relaxed_in": "PBE+D3", "starting_structure": "a calculated one from the Materials Project", "before_relaxation": {"space_group": "I4/mmm", "cell": {"a": 4.366, "c": 7.254}, "sites": [["Cs", "2a", 0, 0, 0], ["O", "4e", 0, 0, 0.4077]]}}, "notes_on_the_results": {"notes": ["Relaxed CsO₂: space group I4/mmm, 3 atoms in the primitive cell, 23.59 Å³ per atom, 3.87 g/cm³", "Neighbours: Cs has 10 O (2 at 2.98 and 8 at 3.19 Å). O has 1 O at 1.34 Å and 5 Cs (1 at 2.98 and 4 at 3.19 Å).", "Formation energy: −0.942 eV per atom, from bcc Cs (space group Im-3m) and O₂ molecules.", "Magnetism: ferromagnetic, with a net moment of 1.00 μB per formula unit (μ₀M = 0.165 T). The moments within atomic spheres, whose radii are about 0.4 of each atom's shortest bond and so grow with it, are O 0.32 μB.", "This is the lowest state found from six collinear starts. On the structure relaxed from parallel spins, rougher runs with fewer k-points give the states these energies in meV per O, by the share of O–O pairs that are opposed: parallel, 0; half at 3.88 Å, half at 4.41 Å and half at 7.40 Å, +16.6; half at 3.88 Å, all at 4.41 Å and all at 7.40 Å, +19.3; all at 3.88 Å, none at 4.41 Å and none at 7.40 Å, +41. With each relaxed and with the full k-points, the best other state lies 9.2 meV per O higher. The list leaves out further states, from +57 up.", "Band gap (PBE+D3): none, so it is a metal. The density of states at the Fermi level, averaged over about 0.1 eV, is 1.28 per eV per atom. Its spin polarisation is 100%, in favour of the minority spin. It is a half-metal: the majority spin has a gap of 4.39 eV, with the Fermi level 0.81 eV above the gap's lower edge. But its O₂ or O₃ groups have unpaired electrons, which PBE+D3 spreads into a band. The superoxides of K, Rb and Cs are really insulators (Kováčik et al., 2012, arXiv:1206.1423), and this crystal may well be one too."]}, "run_times": {"this_calculation": ["PBE+D3 single point, 8 runs: from 1 s (3 atoms, 245 k-points, light settings) to 10 s (6 atoms, 128 k-points, spin-polarised, light settings) on 4 vCPUs (Intel Xeon), summing to 37 s.", "PBE+D3 single point, 3 runs (spin-polarised): from 9 s (12 atoms, 128 k-points, light settings) to 16 s (6 atoms, 1,728 k-points) on 16 vCPUs (AMD EPYC), summing to 35 s.", "PBE+D3 relaxation (3 atoms, 600 k-points, spin-polarised, 5 steps): 21 s on 4 vCPUs (Intel Xeon).", "PBE+D3 relaxation, 4 runs (spin-polarised): from 11 s (3 atoms, 15×15×15 k-mesh, 4 steps) to 44 s (6 atoms, 288 k-points, 6 steps) on 16 vCPUs (AMD EPYC), summing to 1.8 min.", "PBE+D3 single point with band energies, 3 runs (3 atoms, 3,456 k-points, spin-polarised): from 28 s (bands at 17 k-points) to 32 s (bands at 307 k-points) on 4 vCPUs (Intel Xeon), summing to 89 s.", "s-dftd3, D3 dispersion energies at several volumes (3 atoms): 1 s on 4 vCPUs (Intel Xeon).", "Together these used 49 vCPU-minutes."]}}